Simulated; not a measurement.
{"formula": "ThRu2", "space_group": "Fd-3m", "property": "relaxed structure and formation energy", "method": {"name": "r²SCAN", "program": "our DFT code", "known_error": "On alloys and other crystals with few anions or none in our tests, it missed measured formation enthalpies by 0.05 eV per atom and volumes by 1.5% on average. Its competing phases and elements may have used one too. Put on one zero, their energies agreed within 0.13 meV per atom in nine of ten, but about one magnetic run in fifty ended in another state."}, "notes": ["A learned potential took the relaxation's first steps, and DFT finished it. No distortion of lower symmetry was looked for, except any that an order of spins or orbitals brings, so the crystal may be unstable against one.", "The values with spin–orbit coupling rest on a further run, with no atom moved and the spins started along c. All the others leave it out. In our tests on ThN and ThTe, the coupling raised the formation energy by 0.01 eV per atom in our DFT code, but by 0.06 and 0.03 in VASP.", "The hull is built from a list of measured and predicted phases of these elements, in the same method. Most of those were relaxed by a learned potential and then loosely by DFT, which in a few left the potential's cell as it was.", "In our tests the cohesive energies of 22 transition metals missed by 0.4 eV per atom on average, and a compound carries its elements' errors in proportion.", "In our tests the cohesive energies of Th to Cm missed by up to 1 eV per atom.", "The states at the Fermi level are averaged over about 0.1 eV.", "The formation energy is relative to fcc Th and hcp Ru.", "Thorium has no stable isotope, so this crystal is radioactive.", "The magnetic orders were compared without spin–orbit coupling, which is strong on Ru, and can change which is lowest."], "caution": "Some of these results are doubtful; see the notes after them.", "values": {"formation_energy_eV_per_atom": -0.302, "energy_above_hull_meV_per_atom": 59, "cohesive_energy_eV_per_atom": 6.48, "band_gap_eV": 0.0, "states_at_fermi_level_per_eV_per_atom": 1.06, "unenhanced_sommerfeld_coefficient_mJ_per_K2_per_mol_of_atoms": 2.5, "density_g_per_cm3": 12.94, "volume_Å3_per_atom": 18.57, "magnetic_order": "ferrimagnetic", "kind_of_order_is_decided_in_this_method": false, "net_moment_μB_per_formula_unit": 0.13, "formation_energy_with_spin_orbit_eV_per_atom": -0.317, "band_gap_with_spin_orbit_eV": 0.0, "states_at_fermi_level_with_spin_orbit_per_eV_per_atom": 1.09, "dimensions_of_bonding": 3, "is_polar": false, "nearest_neighbours_Å": {"Ru–Ru": 2.7, "Th–Ru": 3.17}, "neighbours": {"Th": "12 Ru at 3.17 Å and 4 Th at 3.31 Å", "Ru": "6 Ru at 2.70 Å and 6 Th at 3.17 Å [icosahedron]"}, "lowest_mixture_of_other_formulas": [{"formula": "ThRu", "space_group": "Cmcm", "share_of_atoms": 0.667, "formation_energy_eV_per_atom": -0.542, "structure_is_from": "the Materials Project"}, {"formula": "Ru", "share_of_atoms": 0.333}], "energy_above_that_mixture_meV_per_atom": 59}, "measured": ["Measured at an unlisted temperature: a = 7.652 Å (Dewees et al., Journal of the Less-Common Metals 86, L9, 1982; COD 1537794). The relaxed volume is 0.6% smaller.", "The measured enthalpy of formation is −0.299 ± 0.017 eV per atom, by direct synthesis calorimetry, taken here to be of the form with space group Fd-3m (Wang et al., Journal of Alloys and Compounds, 2000).", "A measured enthalpy of formation is usually for about 298 K, and from the elements in their standard states. It includes zero-point motion and the heat that the compound and its elements take up from 0 K, which a calculated formation energy leaves out.", "Measured: band gap 0 eV (a metal, no gap).", "Measured: formation enthalpy -0.2995 eV/atom (high-temperature direct synthesis calorimetry).", "Measured: formation enthalpy -86.5 kJ/mol (give or take 0.017, by direct synthesis calorimetry).", "Measured: formation enthalpy -86.69 kJ/mol (high-temperature direct synthesis calorimetry).", "Measured: volume 18.67 Å³/atom (diffraction)."], "structure": {"origin_choice": 2, "cell": {"a": 7.638}, "sites": [["Th", "8a", 0.125, 0.125, 0.125], ["Ru", "16d", 0.5, 0.5, 0.5]], "relaxed_in": "r²SCAN", "before_relaxation": {"source": "a measured one from the Crystallography Open Database", "space_group": "Fd-3m", "origin_choice": 2, "cell": {"a": 7.652}, "sites": [["Th", "8a", 0.125, 0.125, 0.125], ["Ru", "16d", 0.5, 0.5, 0.5]]}}, "notes_on_the_results": {"notes": ["Another structure of this formula, one built by analogy with a form of ThTc₂, in space group P6_3/mmc, is level with the crystal, and has nearly the same volume.", "The relaxed crystal is itself among the listed phases, one from the Materials Project, and the Materials Project or the COD lists a sample in its space group.", "The magnetic order is undecided, since the lowest states are too close to rank with confidence. DFT often gives a metal weak moments that the real one lacks, so this one's may not be real.", "In its magnetic order, a distortion strains the crystal by up to 0.8%, which is averaged out in the structure that is given."]}, "run_times": {"relaxation_and_ground_state": ["Our DFT code, r²SCAN single point, 11 runs: from 3 s (6 atoms, 432 k-points, light settings) to 65 s (12 atoms, 216 k-points, spin-polarised, light settings) on 4 vCPUs, summing to 4.5 min.", "Our DFT code, r²SCAN single point, 2 runs (6 atoms, spin-polarised): 7 s (1,024 k-points) and 11 s (432 k-points, light settings) on 16 vCPUs (Intel Xeon).", "Our DFT code, r²SCAN relaxation (6 atoms, 7×7×7 k-mesh, spin-polarised, 4 steps): 9 s on 4 vCPUs (AMD EPYC 9R45).", "Our DFT code, r²SCAN relaxation (12 atoms, 512 k-points, spin-polarised, 7 steps): 7 s on one H100 GPU.", "Our DFT code, r²SCAN single point with band energies (12 atoms, 512 k-points, bands at 98 k-points, spin-polarised): 42 s on 16 vCPUs (Intel Xeon).", "Our DFT code, r²SCAN single point with density of states (12 atoms, 108 k-points, 864-point k-mesh for the density of states, spin-polarised): 53 s on 4 vCPUs (Intel Xeon 6975P-C).", "Our DFT code, r²SCAN+SOC single point with density of states (12 atoms, 108 k-points, 864-point k-mesh for the density of states): 23 min on 4 vCPUs (Intel Xeon 6975P-C).", "Together these used 2.2 vCPU-hours and 7 s of an H100."]}}